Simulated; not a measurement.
{"film": "amorphous In₂O₃", "defect": "an oxygen vacancy", "method": "Plane-wave PAW DFT in VASP 6.6.1, with the potentials In_d, Ga_d_GW, Zn, O and H, at 450 eV, in a periodic amorphous cell of about 72 metal atoms, made self-consistent at the one k-point (¼, ¼, ¼). Each run begins with a rough one in PBEsol, which in a charged cell gives a BRMIX warning, as it starts from neutral atoms. Every run is a single point at a structure that r²SCAN relaxed in our DFT code, in a cell that a learned potential had quenched. A defect's structure is a minimum from a search about one site. It needn't be the lowest there, nor its charge the stable one. The cell has one defect for about 100 O, and a uniform background cancels any charge. Its O are matched to the perfect film's by the least movement, which also names any vacant site, and a distance from the defect is from the nearest of that site and its H. r²SCAN and LAK are meta-GGAs, and HSE06 is a screened hybrid. A quadrupole coupling, as NMR sees it, is C_Q = eQV_zz/h, where V_zz is the largest principal value in size of the electric field gradient at the nucleus, with the atoms at rest and no spin. η is that tensor's asymmetry, from 0 to 1, and near 1 the sign of C_Q means little. Q is 2.85783 for ²H, −25.58 for ¹⁷O, 772 for ¹¹⁵In, 107 for ⁷¹Ga and 122 for ⁶⁷Zn, in mb (Pyykkö, Mol. Phys. 116, 1328, 2018), the last good to 8%. The cores are frozen, so their polarisation is left out. The atoms described are any H, any hydroxyl's O, the nearest metal to any H on metal and, where electrons are trapped, the nearby metal or pair of metals whose spheres gain most s electrons in r²SCAN. Beside an H, those must also match the metals that hold the electrons in our DFT code. If that leaves no O or no metal, the most changed one is added, which is that within 4 Å whose 1s level the defect moves most, up or down. In, Ga and Zn count as bonded to O within 2.65, 2.35 and 2.5 Å, and to H within 2.45, 2.2 and 2.25, and H to O within 1.3.", "film's_making": "The film is modelled by 7 cubic, periodic and stoichiometric cells of 180 atoms, with no surface and no hydrogen of their own. A learned potential cooled each from a melt, at 30 K/ps from 1,900 to 700 K, at no pressure. Most compositions were cooled more slowly, but those like this one then tend to crystallise. 5 more of this film's cells were dropped for beginning to crystallise. r²SCAN relaxed the cells to zero pressure, though a cube keeps a shear stress of about 1 GPa, and aged them: it put a vacancy (neutral, and +2) or a proton at each O, or a hydride beside each metal atom, relaxed, undid that and relaxed again, and kept any form that was over 0.04 eV lower with no O–O or metal–metal bond. A wider search can still find lower ones. A sputtered or ALD film isn't made so, and its structure may differ.", "known_errors": "Against PySCF's r²SCAN with all electrons in 11 small molecules, the gradients at In, Ga and Zn were on average 10 to 12% too small with the usual potentials, and 2 to 4% with semicore ones, which free the next s and p shells. With either they were about 4% too small at O, and 3% too large at H. In four cells of amorphous InGaZnO₄, semicore potentials raised In's by 10%, Ga's by 9% and Zn's by 4%. No value here is corrected for that. In five defects' cells with the usual potentials, a cutoff of 600 eV or four k-points moved an element's in r²SCAN by under 1% on average. No larger cell was tried, and no second code has repeated a film.", "lab_check": "Against seven measured couplings of Zn, Ga and O in crystalline oxides and hydroxides, r²SCAN's median miss was 20%, which misses our bar of 15%, LAK's 20% and HSE06's 18%. r²SCAN's were 20 to 26% too small at three Ga, 43% at the one Zn, and up to 17% too large at three O. With semicore potentials, which we tried afterwards, its median miss was 18%. We found none at In or H, or in a film.", "series": "Quadrupole couplings: oxygen vacancies in amorphous In₂O₃", "cell": {"name": "cell 3, site 75", "atoms_with_no_defect": "In72 O108", "side_Å": 13.46, "film's_density_g/cm³": 6.77}, "charge": "0", "metals_about_the_vacant_site_in_the_perfect_film": "In4", "atoms_within_4_Å_of_the_defect_or_described_below,_by_their_numbers_in_this_cell,_xyz_in_Å": "the vacant site: 0.00 0.00 0.00; In 6: -0.27 -0.63 -1.62; O 173: -0.62 1.46 -1.19; In 16: 1.94 -0.84 0.47; O 148: 0.84 -0.49 2.21; O 163: 2.38 1.37 0.20; In 50: -2.43 1.51 -0.23; In 34: 0.81 2.89 -0.40; In 11: -0.51 0.93 2.91; O 72: -2.23 -1.84 1.12; O 116: 1.16 -2.94 0.43; O 115: -2.33 1.36 1.79; O 113: 0.88 0.19 -3.14; O 150: -1.96 -1.39 -2.53; O 77: 2.98 -1.51 -1.28; In 33: -0.85 -3.54 0.91; O 97: -0.75 3.58 0.83; O 108: 1.52 2.18 2.85", "about_this_form": ["In r²SCAN this form's highest filled level lies over the conduction edge or within 0.3 eV of it, so in a larger cell the band may take its electrons.", "The film doesn't go back once this defect is undone, so its changes include a lasting rearrangement."], "nuclei": [{"nucleus": "¹⁷O of atom 108", "is": "the most changed O within 4 Å", "neighbours_(and_how_many_O_each_metal_has)": "In at 2.08 Å (5 O), In at 2.13 Å (5 O), In at 2.38 Å (6 O), In at 2.64 Å (6 O)", "from_the_defect_Å": 3.89, "in_the_perfect_film": "In at 2.08 Å (5 O), In at 2.08 Å (5 O), In at 2.30 Å (6 O)", "moved_from_there_Å": 0.44, "in_the_perfect_film_in_r²SCAN": {"C_Q_MHz": 5.84, "η": 0.93}, "C_Q_MHz": {"r²SCAN": -4.22, "LAK": -3.95, "HSE06": -4.48}, "η": {"r²SCAN": 0.89, "LAK": 0.9, "HSE06": 0.89}}, {"nucleus": "¹¹⁵In of atom 6", "is": "a metal with a share of the trapped electrons", "neighbours": "O at 2.07, 2.08 and 2.16 Å; nearest metal In at 3.05 Å", "from_the_defect_Å": 1.76, "in_the_perfect_film": "O at 2.02, 2.11, 2.15, 2.16 and 2.29 Å; nearest metal In at 3.15 Å", "moved_from_there_Å": 0.36, "s_electrons_gained_in_r²SCAN": 0.16, "in_the_perfect_film_in_r²SCAN": {"C_Q_MHz": 307, "η": 0.8}, "C_Q_MHz": {"r²SCAN": 209, "LAK": 220, "HSE06": 223}, "η": {"r²SCAN": 0.29, "LAK": 0.12, "HSE06": 0.17}}], "other_atoms_within_4_Å": {"columns": "the atom (and its neighbours), its distance from the defect in Å, C_Q in MHz in the perfect film in r²SCAN, the same here in r²SCAN, LAK and HSE06, and η here in r²SCAN", "rows": ["O 173 (In3, was In4) 1.98 -3.82 -3.52 -3.34 -3.82 0.87", "In 16 (5 O, was 6 O) 2.17 -268 -258 -253 -271 0.91", "O 148 (In3) 2.41 4.79 6.27 5.85 6.55 0.26", "O 163 (In4) 2.75 1.64 -1.68 -1.68 -1.76 0.41", "In 50 (4 O) 2.87 -207 207 205 217 0.84", "In 34 (5 O) 3.03 -147 -339 -335 -357 0.91", "In 11 (6 O, was 5 O) 3.10 314 194 191 204 0.78", "O 72 (In3, was In4) 3.10 -3.02 4.97 4.70 5.18 0.51", "O 116 (In4) 3.19 -2.50 -1.83 1.87 -2.02 0.97", "O 115 (In3) 3.24 4.82 5.06 4.75 5.28 0.30", "O 113 (In3) 3.27 1.33 5.43 5.00 5.76 0.65", "O 150 (In3) 3.49 5.12 5.25 4.80 5.54 0.26", "O 77 (In3) 3.58 1.69 3.05 2.89 3.40 0.91", "In 33 (6 O) 3.75 -215 -158 -158 -168 0.61", "O 97 (In3) 3.75 5.42 4.80 4.55 4.99 0.25"]}, "run_times": ["r²SCAN ground state, with core levels and field gradients, in VASP, 2 runs (179 to 180 atoms): 461 to 738 s each on 16 vCPUs (AMD EPYC, Intel Xeon).", "LAK ground state, with core levels and field gradients, in VASP (179 atoms): 1,066 s on 16 vCPUs (AMD EPYC).", "HSE06 ground state, with core levels and field gradients, in VASP (179 atoms): 3,443 s on 16 vCPUs (AMD EPYC)."]}